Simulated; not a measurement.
{"film": "amorphous In–Ga–Zn oxide (In:Ga:Zn = 1:3:2)", "defect": "one H in an oxygen vacancy", "method": "Plane-wave PAW DFT in VASP 6.6.1, with the potentials In_d, Ga_d_GW, Zn, O and H, at 450 eV, in a periodic amorphous cell of about 72 metal atoms, made self-consistent at the one k-point (¼, ¼, ¼). Each run begins with a rough one in PBEsol, which in a charged cell gives a BRMIX warning, as it starts from neutral atoms. Every run is a single point at a structure that r²SCAN relaxed in our DFT code, in a cell that a learned potential had quenched. A defect's structure is a minimum from a search about one site. It needn't be the lowest there, nor its charge the stable one. The cell has one defect for about 100 O, and a uniform background cancels any charge. Its O are matched to the perfect film's by the least movement, which also names any vacant site, and a distance from the defect is from the nearest of that site and its H. r²SCAN and LAK are meta-GGAs, and HSE06 is a screened hybrid. A quadrupole coupling, as NMR sees it, is C_Q = eQV_zz/h, where V_zz is the largest principal value in size of the electric field gradient at the nucleus, with the atoms at rest and no spin. η is that tensor's asymmetry, from 0 to 1, and near 1 the sign of C_Q means little. Q is 2.85783 for ²H, −25.58 for ¹⁷O, 772 for ¹¹⁵In, 107 for ⁷¹Ga and 122 for ⁶⁷Zn, in mb (Pyykkö, Mol. Phys. 116, 1328, 2018), the last good to 8%. The cores are frozen, so their polarisation is left out. The atoms described are any H, any hydroxyl's O, the nearest metal to any H on metal and, where electrons are trapped, the nearby metal or pair of metals whose spheres gain most s electrons in r²SCAN. Beside an H, those must also match the metals that hold the electrons in our DFT code. If that leaves no O or no metal, the most changed one is added, which is that within 4 Å whose 1s level the defect moves most, up or down. In, Ga and Zn count as bonded to O within 2.65, 2.35 and 2.5 Å, and to H within 2.45, 2.2 and 2.25, and H to O within 1.3.", "film's_making": "The film is modelled by 8 cubic, periodic and stoichiometric cells of 168 atoms, with no surface and no hydrogen of their own. A learned potential cooled each from a melt, at 10 K/ps from 1,900 to 700 K, at no pressure. r²SCAN relaxed the cells to zero pressure, though a cube keeps a shear stress of about 1 GPa, and aged them: it put a vacancy (neutral, and +2) or a proton at each O, or a hydride beside each metal atom, relaxed, undid that and relaxed again, and kept any form that was over 0.04 eV lower with no O–O or metal–metal bond. A wider search can still find lower ones. A sputtered or ALD film isn't made so, and its structure may differ.", "known_errors": "Against PySCF's r²SCAN with all electrons in 11 small molecules, the gradients at In, Ga and Zn were on average 10 to 12% too small with the usual potentials, and 2 to 4% with semicore ones, which free the next s and p shells. With either they were about 4% too small at O, and 3% too large at H. In four cells of amorphous InGaZnO₄, semicore potentials raised In's by 10%, Ga's by 9% and Zn's by 4%. No value here is corrected for that. In five defects' cells with the usual potentials, a cutoff of 600 eV or four k-points moved an element's in r²SCAN by under 1% on average. No larger cell was tried, and no second code has repeated a film.", "lab_check": "Against seven measured couplings of Zn, Ga and O in crystalline oxides and hydroxides, r²SCAN's median miss was 20%, which misses our bar of 15%, LAK's 20% and HSE06's 18%. r²SCAN's were 20 to 26% too small at three Ga, 43% at the one Zn, and up to 17% too large at three O. With semicore potentials, which we tried afterwards, its median miss was 18%. We found none at In or H, or in a film.", "series": "Quadrupole couplings: single H atoms in oxygen vacancies in amorphous In–Ga–Zn oxide (In:Ga:Zn = 1:3:2)", "cell": {"name": "cell 6, site 142", "atoms_with_no_defect": "In12 Ga36 Zn24 O96", "side_Å": 12.77, "film's_density_g/cm³": 5.48}, "charge": "−1", "hydrogen_is": "H on metal", "metals_about_the_vacant_site_in_the_perfect_film": "Ga2Zn", "atoms_within_4_Å_of_the_defect_or_described_below,_by_their_numbers_in_this_cell,_xyz_in_Å": "the vacant site: 1.51 -0.51 0.70; H 167: 0.00 0.00 0.00; Ga 32: 1.75 -0.41 -0.73; Zn 49: -0.38 -0.59 1.41; Ga 30: 2.83 -1.15 1.43; O 137: 1.36 1.22 -1.68; O 105: 1.08 -1.72 -1.88; Zn 64: 0.76 2.66 -0.57; O 121: -0.16 -2.41 2.19; O 141: -2.20 -0.18 1.96; O 153: 0.16 0.75 3.05; O 104: 2.81 -0.98 3.37; O 119: -1.57 -2.53 -0.51; O 166: -1.37 2.73 -0.12; O 111: 3.44 -0.49 -1.77; O 152: 4.62 -0.68 1.09; O 90: -3.04 -0.01 -1.01; O 87: 3.13 -3.08 1.77; Ga 13: -0.10 -3.01 -1.48; Ga 40: -2.91 1.74 -0.57; Ga 26: 1.33 2.24 2.81; O 144: 3.10 1.83 2.76; O 124: 1.03 3.22 1.31; Zn 56: 1.18 -0.52 4.35; O 123: 3.90 1.95 -0.86; Ga 28: -1.48 -3.28 1.19; Ga 19: 5.01 0.83 0.08; Zn 68: -3.65 -1.02 0.53; Zn 54: 2.06 -4.33 0.73; O 147: -1.99 1.82 -2.80; Ga 12: -1.74 0.90 3.41; O 81: 0.38 -4.23 -0.17", "about_this_form": ["Its H is bonded as at charge +1, and metals nearby trap the two further electrons. Except in Ga-rich films with no In, such forms nearly always lie over their site's form at +1 in HSE06, even with the Fermi level at the conduction edge."], "nuclei": [{"nucleus": "²H of atom 167", "is": "an H on metal", "neighbours_(and_how_many_O_each_metal_has)": "Zn at 1.57 Å (3 O), Ga at 1.94 Å (3 O); nearest O at 2.48 and 2.77 Å", "C_Q_MHz": {"r²SCAN": 0.067, "LAK": 0.069, "HSE06": 0.068}, "η": {"r²SCAN": 0.26, "LAK": 0.25, "HSE06": 0.27}}, {"nucleus": "¹⁷O of atom 111", "is": "the most changed O within 4 Å", "neighbours_(and_how_many_O_each_metal_has)": "Zn at 1.89 Å (4 O), Ga at 1.90 Å (5 O), Ga at 1.99 Å (3 O)", "from_the_defect_Å": 3.13, "in_the_perfect_film": "Ga at 1.86 Å (4 O), Zn at 1.92 Å (4 O), Ga at 1.99 Å (4 O)", "moved_from_there_Å": 0.09, "in_the_perfect_film_in_r²SCAN": {"C_Q_MHz": 4.75, "η": 0.42}, "C_Q_MHz": {"r²SCAN": 4.48, "LAK": 4.28, "HSE06": 4.56}, "η": {"r²SCAN": 0.64, "LAK": 0.64, "HSE06": 0.67}}, {"nucleus": "⁶⁷Zn of atom 49", "is": "the nearest metal to an H on metal", "neighbours": "O at 1.95, 1.99 and 2.19 Å; H at 1.57 Å; nearest metal Ga at 2.84 Å", "from_the_defect_Å": 1.57, "in_the_perfect_film": "O at 1.92, 1.95, 1.96 and 2.12 Å; nearest metal Ga at 2.81 Å", "moved_from_there_Å": 0.33, "in_the_perfect_film_in_r²SCAN": {"C_Q_MHz": 31.3, "η": 0.59}, "C_Q_MHz": {"r²SCAN": 29.5, "LAK": 29.8, "HSE06": 30.2}, "η": {"r²SCAN": 0.85, "LAK": 0.85, "HSE06": 0.87}}, {"nucleus": "⁷¹Ga of atom 30", "is": "a metal with a share of the trapped electrons", "neighbours": "O at 1.88, 1.95 and 1.98 Å; nearest metal Ga at 2.52 Å", "from_the_defect_Å": 1.64, "in_the_perfect_film": "O at 1.83, 1.84, 1.86 and 1.90 Å; nearest metal Ga at 2.82 Å", "moved_from_there_Å": 0.29, "s_electrons_gained_in_r²SCAN": 0.13, "in_the_perfect_film_in_r²SCAN": {"C_Q_MHz": 12.9, "η": 0.55}, "C_Q_MHz": {"r²SCAN": -27.3, "LAK": -28.7, "HSE06": -28.6}, "η": {"r²SCAN": 0.64, "LAK": 0.61, "HSE06": 0.61}}], "other_atoms_within_4_Å": {"columns": "the atom (and its neighbours), its distance from the defect in Å, C_Q in MHz in the perfect film in r²SCAN, the same here in r²SCAN, LAK and HSE06, and η here in r²SCAN", "rows": ["Ga 32 (3 O and 1 H, was 4 O) 1.45 7.5 -15.6 -17.1 -16.3 0.11", "O 137 (InGa2Zn, was InGaZn) 2.48 2.73 2.17 1.99 2.29 0.76", "O 105 (Ga2Zn) 2.77 3.91 4.36 4.06 4.54 0.46", "Zn 64 (5 O) 2.82 -25.6 -24.5 -24.9 -25.4 0.08", "O 121 (Ga2Zn) 2.93 4.47 5.13 4.87 5.28 0.36", "O 141 (GaZn3) 2.95 3.66 3.40 3.23 3.51 0.90", "O 153 (Ga2Zn2) 2.98 3.01 -3.12 -3.00 -3.23 0.68", "O 104 (Ga2Zn2) 3.01 -2.78 -2.27 -2.23 -2.36 0.66", "O 119 (Ga2Zn) 3.03 -3.73 -3.74 -3.60 -3.85 0.96", "O 166 (GaZn3) 3.06 -2.70 2.84 2.70 2.93 0.96", "O 152 (InGa2) 3.14 5.44 4.92 4.54 5.18 0.37", "O 90 (InGaZn) 3.20 5.21 5.49 5.07 5.69 0.35", "O 87 (Ga2Zn2) 3.22 3.21 2.27 2.13 2.40 0.22", "Ga 13 (4 O) 3.36 -20.2 -20.8 -20.7 -21.6 0.38", "Ga 40 (4 O, was 5 O) 3.44 -19.2 -19.7 -19.9 -20.6 0.97", "Ga 26 (4 O) 3.47 17.2 16.7 16.7 17.5 0.30", "O 144 (GaZn2) 3.50 4.15 4.54 4.23 4.70 0.79", "O 124 (Ga2Zn) 3.63 5.68 5.67 5.36 5.85 0.49", "Zn 56 (4 O) 3.66 -26.2 -25.8 -26.2 -26.8 0.07", "O 123 (InGa2) 3.77 4.89 5.05 4.76 5.23 0.78", "Ga 28 (4 O) 3.79 25.5 24.3 24.5 25.1 0.28", "Ga 19 (4 O) 3.80 -11.4 -14.6 -14.7 -15.2 0.67", "Zn 68 (5 O) 3.82 -22.0 -19.5 -19.9 -20.1 0.78", "Zn 54 (4 O) 3.86 22.6 22.4 23.0 23.0 0.81", "O 147 (In2Ga, was In2Ga2) 3.89 -3.33 -3.49 -3.36 3.67 0.99", "Ga 12 (4 O) 3.93 21.6 21.1 21.1 21.9 0.10", "O 81 (GaZn2) 3.98 -3.47 -3.22 -3.12 -3.33 0.57"]}, "run_times": ["r²SCAN ground state, with core levels and field gradients, in VASP, 2 runs (168 atoms): 609 to 1,169 s each on 16 vCPUs (AMD EPYC, Intel Xeon).", "LAK ground state, with core levels and field gradients, in VASP (168 atoms): 962 s on 16 vCPUs (AMD EPYC).", "HSE06 ground state, with core levels and field gradients, in VASP (168 atoms): 2,634 s on 16 vCPUs (AMD EPYC)."]}